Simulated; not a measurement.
{"formula": "Pb3SnSe4", "space_group": "P4/mmm", "property": "Bader charges", "method": {"name": "r²SCAN+rVV10, with Bader's analysis of the density", "program": "our DFT code", "known_error": "In our tests on over 100 crystals, our DFT code's and VASP's mean charges of an element differed by 0.01 e in the median, and by about 0.3 e at most, in perchlorates, where our DFT code's match a calculation with all the electrons."}, "notes": ["A Bader charge is not an oxidation state: in a salt it's usually smaller, and in an alloy it also counts how the atoms share the space.", "Our own script averages the atoms' charges, and gives any maximum of the density on a bond between two like atoms of a non-metal or metalloid to those atoms.", "Electrons between the atoms, as in an electride, count as an atom's unless the density has a maximum there.", "The values leave out spin–orbit coupling."], "caution": "The crystal's structure or ground state is in some doubt; see the notes after the results.", "structure": {"cell": {"a": 4.317, "c": 12.208}, "sites": [["Pb", "1a", 0, 0, 0], ["Pb", "2h", 0.5, 0.5, 0.2512], ["Sn", "1b", 0, 0, 0.5], ["Se", "1c", 0.5, 0.5, 0], ["Se", "1d", 0.5, 0.5, 0.5], ["Se", "2g", 0, 0, 0.2538]], "relaxed_in": "r²SCAN+rVV10", "starting_structure": "a calculated one from the Alexandria database"}, "values": {"mean_charges_e": {"Pb": 0.94, "Sn": 0.92, "Se": -0.94}, "mean_basin_volumes_Å3": {"Pb": 25.4, "Sn": 24.5, "Se": 31.7}}, "ground_state": {"method": "r²SCAN+rVV10", "program": "our DFT code", "energy_above_hull_meV_per_atom": 15, "magnetic_order": "none"}, "notes_on_the_results": {"notes": ["The remaining notes are on the crystal's structure and ground state.", "The ground state's bands, in r²SCAN+rVV10, touch or overlap only slightly, and that functional can close a real gap."]}, "run_times": {"this_property": ["Our DFT code, r²SCAN+rVV10 single point with Bader charges (8 atoms, 243 k-points): 9 s on 4 vCPUs (AMD EPYC)."]}}